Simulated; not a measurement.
{"formula": "SrAg3Cd2", "space_group": "P6/mmm", "property": "optical response and colour of a metal", "method": {"name": "r²SCAN", "program": "dft", "known_error": "In our tests on 21 metals, its reflectance near 633 nm missed the measured one by 4 percentage points in the median, but by 19 to 28 in copper, TiN and AuAl₂, and in an earlier test by 38 in VN."}, "notes": ["The spectrum is that of independent particles, without local fields or spin–orbit coupling. The free electrons' damping isn't calculated, but taken as 0.1 eV. The transitions between bands are smeared by 0.1 eV, and their lifetimes, which would smooth peaks and dips, are left out.", "A reflectance is a flat surface's at normal incidence, and the colour is that of its mirror reflection in daylight. They and ε are means over polarisations. The film is free-standing and has that mean ε, and the sunlight is AM1.5G. The sphere is far smaller than the wavelength, and a value for a range is a mean over photon energy.", "r²SCAN puts the filled d bands of Ag too high, so any transitions from them begin too low, in a true metal by some tenths of an eV.", "The lowest plasmon is taken as the first energy at which ε₁ rises through zero with an ε₂ under 2, or under 5 if that zero is sharp. The strongest peak of energy loss can lie far higher."], "values": {"unscreened_plasma_energy_of_free_electrons_eV": 6.15, "least_unscreened_plasma_energy_over_polarisations_eV": 5.18, "polarisation_of_plasmon_and_onset": "along c", "lowest_plasmon_eV": 4.05, "interband_onset_eV": null, "width_of_clear_window_above_plasmon_eV": 0.0, "reflectance_percent": {"450 nm": 64, "550 nm": 75, "633 nm": 80, "650 nm": 81}, "permittivity_at_633_nm": {"ε1": -14, "ε2": 6.8}, "interband_ε2": {"0.5 eV": 36, "0.75 eV": 51, "1 eV": 36, "1.25 eV": 24, "1.5 eV": 12, "2 eV": 6.0, "3 eV": 4.0, "5 eV": 3.9}, "plasmonic_quality_−ε1/ε2_at_633_nm": 2.1, "colour_CIELAB": {"L*": 89, "a*": 2, "b*": 10, "C*": 10}, "sunlight_absorbed_by_an_opaque_piece_percent": 23, "daylight_through_a_10_nm_film_percent": 48, "width_of_hyperbolic_range_eV": 0.0, "absorption_of_a_small_sphere_in_water_um2_per_um3": {"400 to 700 nm": 30, "700 to 1350 nm": 2.7}, "mean_interband_ε2_from_800_to_2500_nm": 33}, "structure": {"cell": {"a": 5.852, "c": 4.621}, "sites": [["Sr", "1a", 0, 0, 0], ["Ag", "3g", 0.5, 0, 0.5], ["Cd", "2c", "1/3", "2/3", 0]], "relaxed_in": "r²SCAN", "starting_structure": "a calculated one from the Alexandria database"}, "ground_state": {"method": "r²SCAN", "program": "dft", "energy_above_hull_meV_per_atom": 2, "magnetic_order": "none"}, "notes_on_the_results": {"notes": ["The free electrons' plasma energy is 6.15 eV (5.2 across c and 7.7 along c). The plasmon is given for light polarised along c, where the crystal conducts best. With the transitions between bands, the lowest plasmon lies at 4.05 eV, where that polarisation's ε₁ rises through zero and ε₂, with the free electrons' part, is 1.8. By axis, the lowest plasmons are: 7.78 eV across c and 4.05 eV along c.", "Up to 8 eV, the mean ε₂ of the transitions between bands has local peaks of 53 at 0.8 eV and 4.2 at 4.2 eV. For light polarised along c, the ε₂ of the transitions between bands is already over 1 at 0.3 eV, the lowest energy that is looked at, so no onset is given. But it falls under 1 higher up. Counting only energies below 5 eV, it stays there longest from 3.43 eV, and that stretch ends at 3.94 eV. It is over 1 at the plasmon, so no clear window, in which it would stay under 1, opens there.", "At 633 nm, by axis, ε is −12 + 8.8i across c and −18 + 2.9i along c. Depending on the polarisation, it reflects 74% across c and 93% along c, a contrast of 19 points.", "Between 0.5 and 5 eV, a small sphere of it in water absorbs with its most prominent peak at 3.49 eV, where its cross-section for each volume is 161 μm² per μm³ and ε is −3.3 + 1.1i for the polarisation that absorbs most. The sphere's plasmon needs ε₁ near −3.5 and a small ε₂.", "From 4.26 eV to 4.95 eV, ε₁ is negative for one polarisation and positive for another, and that is the widest of several such stretches. But to count as hyperbolic it has to be larger in size than ε₂ in both, and no such range is 0.05 eV wide. Within that stretch it comes nearest at 4.60 eV, where ε is −1.7 + 4.0i across c and 0.51 + 3.1i along c."]}, "run_times": {"this_property": ["r²SCAN single point with independent-particle optics (6 atoms, 640 k-points, 99 bands, k·p interpolation between the k-points): 68 s on 4 vCPUs (Intel Xeon)."]}}